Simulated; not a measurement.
{"formula": "K3NpO2F5", "space_group": "I4_1/a", "property": "core-level shift in X-ray photoemission", "of": {"line": "K 2p", "reference": "potassium, in space group 229"}, "method": {"name": "r²SCAN without spin–orbit coupling, with a core electron taken out of one atom in a supercell of 44 atoms, and the valence electrons relaxed (ΔSCF). Our own script subtracts the reference crystal's result", "program": "VASP 6.6.1, with our DFT code and pydefect 0.10.1 for a charged supercell's images", "known_error": "Our only tests on magnets were ten lines of Fe, Co, Ni, NiO, Co₃Sn₂S₂, CuBi₂O₄ and VN (to which r²SCAN gives moments), of which divalent Cu's lay 1.5 eV below the measured one, and the others from 0.7 below to 0.4 above, while in ionic oxides without moments most lines were about 1 eV too high."}, "notes": ["The hole leaves the supercell charged. The screening part includes a correction of +0.96 eV for its periodic images, with the electrons' permittivity of 2.3 to 2.4 that our DFT code gives in PBEsol+U.", "Counted from the valence band's top, as the known error's measurements of such crystals are too, a shift tells as much of that top as of the atom's charge. Counted from the Fermi level, as most spectra are, the line would lie higher by up to that top's real distance from the conduction band. The top is r²SCAN's, whose error differs between kinds of state, so a small shift between two crystals with unlike tops may be the functional's.", "The f states of Np are treated as ordinary bands, without spin–orbit coupling or a correction for their correlation. If they lie at the valence band's top, the energy, which is counted from there, is less sure than usual.", "A positive shift is a higher binding energy than the reference's. The initial-state part is from the level's depth in the ground state, and the screening part is positive where the hole is screened less well than in the reference. Satellites, vibrations and surfaces are left out.", "The level's depth is from the crystal's own cell, and the screening part from two runs of the supercell with the same settings, with the hole and without. There the hole's atom is a species of its own, and the others may have softer PAW files.", "The reference was calculated at its measured structure.", "The remaining notes are on the crystal's structure and ground state.", "A partly filled 5f shell has several states in r²SCAN, and a calculation can end in one that is up to 0.1 eV per atom above the lowest, with another gap and another ranking of the magnetic orders.", "The ground state's moments on neptunium are the spins alone, without the orbital moments that spin–orbit coupling brings. The real moments on neptunium, and their order, may be quite different, or they may vanish.", "r²SCAN puts the filled 5f levels of neptunium too high and the empty ones too low, so the real gap may be much wider than r²SCAN's, as it was by 1.5 to 2 eV in our tests of three dioxides.", "With spin–orbit coupling a gap in r²SCAN is usually too narrow, so it needn't be nearer the real one than the gap without.", "r²SCAN can choose the wrong magnetic order, or give one to a crystal that really has none."], "caution": "Some of these results are doubtful; see the notes after them.", "structure": {"origin_choice": 2, "cell": {"a": 9.099, "c": 18.008}, "sites": [["K", "4a", 0, 0.25, 0.125], ["K", "4b", 0, 0.25, 0.625], ["K", "16f", 0.207, 0.0141, 0.4853], ["Np", "8e", 0, 0.25, 0.3514], ["O", "16f", 0.0441, 0.4424, 0.8991], ["F", "8e", 0, 0.25, 0.4796], ["F", "16f", 0.0194, 0.3961, 0.2524], ["F", "16f", 0.0541, 0.4798, 0.3936]], "relaxed_in": "r²SCAN", "starting_structure": "a measured one from the Crystallography Open Database"}, "values": {"binding_energy_shift_eV": null, "counted_from": "the valence band's top", "reference_counted_from": "the Fermi level"}, "ground_state": {"method": "r²SCAN", "program": "our DFT code", "energy_above_hull_meV_per_atom": 0, "magnetic_order": "ferromagnetic", "kind_of_order_is_decided_in_this_method": false}, "notes_on_the_results": {"notes": ["Without any hole, VASP's electrons ended with other moments or a much narrower gap, and so not in the crystal's own state. These numbers are that other state's, and aren't counted as this crystal's values.", "These are the figures that aren't counted. K1: 291.63 eV, which is 2.97 lower than in potassium: −4.93 from the level's depth in the ground state, and +1.96 from the screening of the hole. K2: 291.31 eV, which is 3.29 lower than in potassium: −5.19 from the level's depth in the ground state, and +1.90 from the screening of the hole. K3: 291.51 eV, which is 3.09 lower than in potassium: −4.65 from the level's depth in the ground state, and +1.57 from the screening of the hole. Their mean over the atoms is 291.50 eV, which is 3.10 lower than in potassium: −4.79 from the level's depth in the ground state, and +1.69 from the screening of the hole.", "The spins were started in the crystal's ferromagnetic order. The reference, potassium, is calculated with no moments allowed, so any shift includes what the moments themselves do.", "The remaining notes are on the crystal's structure and ground state.", "The magnetic order is undecided, since the lowest states are too close to rank with confidence.", "The ground state's band edges weren't searched for again with spin–orbit coupling, so its gap with that may be too wide."]}, "run_times": {"this_property": ["Our DFT code, PBEsol+U DFPT permittivity and Born charges with their ground state (44 atoms, 32 k-points, spin-polarised): 37 min on 16 vCPUs (AMD EPYC).", "pydefect, image-charge correction: 2 s on 4 vCPUs (AMD EPYC).", "Its runs, timed or not, include those on its reference."]}}